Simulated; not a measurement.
{"formula": "YAl2", "space_group": "Fd-3m", "property": "the elastic constants, and the bulk, shear and Young's moduli", "method": {"name": "small strains, starting from the crystal as relaxed in revPBE+D3", "program": "our DFT code", "run_in": "revPBE+D3", "as_run": ["Our DFT code strained the relaxed crystal, in revPBE+D3."], "in_general": "The cell is strained slightly along each independent direction, its atoms are relaxed, and the elastic constants are read from the stresses, in the ground state's own method and magnetic order. The moduli are Hill's means for a dense polycrystal at 0 K. They say how a perfect crystal gives at first, and nothing of when it yields or breaks. Our DFT code, VASP or ABINIT gives the forces and stresses, and our own scripts fit the constants to them. Outside our DFT code they also relax the atoms, and they correct VASP's stress for its cutoff."}, "notes": ["Our DFT code strained the relaxed crystal, in revPBE+D3."], "structure": {"origin_choice": 2, "cell": {"a": 7.745}, "sites": [["Y", "8a", 0.125, 0.125, 0.125], ["Al", "16d", 0.5, 0.5, 0.5]], "relaxed_in": "revPBE+D3", "starting_structure": "a calculated one from the Materials Project"}, "values": {"bulk_modulus_in_GPa": 88, "shear_modulus_in_GPa": 72, "Young's_modulus_in_GPa": 170}, "notes_on_the_results": {"notes": ["Elastic constants in GPa (atoms relaxed under strains of about 2%): C₁₁ = 196, C₁₂ = 34.3, C₄₄ = 66.6.", "A polycrystal, by Hill's mean: bulk modulus 88.0 GPa, shear modulus 71.9 GPa, Young's modulus 170 GPa, Poisson's ratio 0.18."]}, "run_times": {"this_calculation": ["Our DFT code, revPBE+D3 relaxation in a fixed cell for the elastic constants, 2 runs (6 atoms, 13×13×13 k-mesh, 3 steps): 16 to 23 s each on 16 vCPUs (Intel Xeon)."]}}